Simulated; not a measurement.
{"material": "amorphous Ti₀.₆Ta₀.₄O₂.₂ on GaN", "family": "amorphous insulators on GaN and silicon carbide", "design": {"channel": "GaN", "host": "Ti", "guest": "Ta", "share": 0.4, "nitrogen": 0}, "what": "one cell of amorphous Ti₀.₆Ta₀.₄O₂.₂", "formula": "Ta12Ti18O66", "method": "Quenched from the melt with the learned potential PET-MAD, which also gave the vibrations, and relaxed with its cell in r²SCAN (our DFT code). The gap with vibrations is from one snapshot, so its difference from the gap at rest is noisy. A gap is at Γ. It passes over one filled level for every 20 anions, and up to as many empty ones that are spread over fewer than ten atoms. The optical permittivity is from r²SCAN in VASP.", "check_against_measurements": {"summary": "Barriers for holes were compared with 18 photoemission values from three groups, mostly of simple oxides on GaN. A change of insulator within one group's values was 0.63 eV off, against 1.03 eV for predicting no change, but among the metal oxides alone it was hardly better than predicting no change. Barriers for electrons failed the same check (1.6 eV off, no better than no change), and oxynitrides, the interface's own dipole and the other properties are unchecked.", "properties": {"barrier for holes": {"bar": "missed, with an error in a change of 0.63 eV, where 0.5 was allowed and predicting no change gives 1.03", "least_change_taken_as_resolved": "0.65 eV"}}, "failed": {"barrier for electrons": "an error in a change of 1.63 eV, against a bar of 0.50 and 1.60 for predicting no change"}}, "known_limit": "Against 12 measured cases on GaN and SiC, ten of this method's conduction edges were within about 0.8 eV, as often high as low. MgO's was about 3 eV too low, and that of an oxide of Al and Ti 1.5 eV too high. So a change in the barrier for electrons between insulators was no better than predicting none.", "caveats": ["By our own rule, a cell is partly crystallised if its cations' strongest Bragg peak is over half a perfect crystal's. Glassy ones have 0.15 to 0.4 of it, and some lie between.", "The hybrid's gaps of these glasses can miss those of real films by about 2 eV either way. Silica's is 9.9 eV against a measured 8.9 (Afanas'ev and Stesmans, 2000), and MgO's barriers on GaN are 2.3 eV for holes and 0.1 for electrons, against a measured 1.2 and 2.8 (Supardan and colleagues, 2019)."], "quench_ps": 14.1, "partly_crystallised": false, "density_g_cm3": 5.102, "optical_permittivity_zz": 4.359, "gap_ev": {"r2scan": 3.42, "hse06": 4.613, "dielectric_dependent_pbe0": 5.182, "dielectric_dependent_pbe0_with_vibrations": 5.007}, "cations": {"Ta": {"anions_around": 5.75, "median_bond_angstrom": 1.96}, "Ti": {"anions_around": 5.111, "median_bond_angstrom": 1.891}}, "largest_force_left_ev_angstrom": 0.028, "structure_from_learned_potential": {"lattice_angstrom": [[10.917, 0.0, 0.0], [0.0, 10.917, 0.0], [0.0, 0.0, 10.917]], "sites_fractional": [["O", 0.2309, 0.6598, 0.4856], ["O", 0.6393, 0.4968, 0.8377], ["Ta", 0.25, 0.518, 0.6093], ["Ta", 0.2681, 0.8175, 0.408], ["O", 0.5539, 0.0661, 0.0085], ["O", 0.36, 0.6265, 0.6911], ["O", 0.9034, 0.883, 0.0609], ["O", 0.8053, 0.3339, 0.2614], ["Ti", 0.598, 0.3241, 0.7909], ["Ta", 0.5073, 0.105, 0.666], ["O", 0.0531, 0.4614, 0.0152], ["Ti", 0.7146, 0.4684, 0.3371], ["O", 0.3776, 0.8397, 0.5522], ["Ta", 0.938, 0.5378, 0.1211], ["O", 0.133, 0.4492, 0.4841], ["O", 0.1263, 0.2723, 0.8975], ["Ti", 0.8211, 0.2527, 0.5739], ["O", 0.5695, 0.4302, 0.6445], ["O", 0.8388, 0.0873, 0.5892], ["O", 0.5437, 0.4377, 0.3253], ["Ti", 0.5248, 0.3635, 0.4906], ["O", 0.2468, 0.8379, 0.7679], ["O", 0.5606, 0.5341, 0.0939], ["Ti", 0.9011, 0.2083, 0.2924], ["Ti", 0.5379, 0.8871, 0.249], ["O", 0.5796, 0.7225, 0.6706], ["Ta", 0.0068, 0.2053, 0.8044], ["O", 0.784, 0.5719, 0.2292], ["O", 0.3426, 0.0641, 0.6481], ["O", 0.503, 0.9456, 0.7905], ["O", 0.0191, 0.4949, 0.2714], ["O", 0.9618, 0.7999, 0.815], ["Ta", 0.7645, 0.9594, 0.5001], ["Ti", 0.6608, 0.5815, 0.6413], ["Ti", 0.0821, 0.5875, 0.3943], ["O", 0.4788, 0.2887, 0.1418], ["O", 0.0744, 0.2389, 0.2587], ["Ti", 0.1845, 0.0929, 0.2073], ["O", 0.1397, 0.7331, 0.3058], ["O", 0.3426, 0.623, 0.143], ["Ti", 0.1903, 0.3039, 0.3682], ["Ti", 0.9354, 0.7004, 0.6429], ["Ta", 0.0673, 0.8453, 0.1762], ["Ti", 0.1907, 0.4385, 0.9246], ["O", 0.1776, 0.8311, 0.0251], ["O", 0.2896, 0.4199, 0.2839], ["O", 0.0954, 0.6476, 0.6962], ["O", 0.2117, 0.4332, 0.752], ["O", 0.9619, 0.6411, 0.4881], ["O", 0.0246, 0.684, 0.118], ["O", 0.3682, 0.4263, 0.5273], ["O", 0.2895, 0.1802, 0.3102], ["O", 0.6718, 0.211, 0.6936], ["O", 0.9289, 0.2556, 0.4481], ["Ti", 0.838, 0.8117, 0.9315], ["Ta", 0.6919, 0.5564, 0.9873], ["O", 0.9223, 0.8375, 0.2842], ["O", 0.8067, 0.4399, 0.0323], ["Ti", 0.3185, 0.734, 0.0272], ["O", 0.4992, 0.0438, 0.2596], ["O", 0.847, 0.8358, 0.579], ["O", 0.8347, 0.0524, 0.3561], ["O", 0.8925, 0.1367, 0.9087], ["O", 0.3227, 0.4145, 0.0193], ["O", 0.1681, 0.9391, 0.4884], ["O", 0.6654, 0.88, 0.1245], ["O", 0.7909, 0.1092, 0.1427], ["O", 0.2858, 0.1076, 0.0767], ["O", 0.6735, 0.267, 0.9352], ["O", 0.0785, 0.0787, 0.7174], ["O", 0.7265, 0.9568, 0.8998], ["O", 0.4206, 0.7973, 0.3272], ["O", 0.8194, 0.6032, 0.6997], ["O", 0.4362, 0.7523, 0.8976], ["O", 0.6843, 0.8842, 0.3499], ["Ta", 0.5576, 0.8796, 0.9544], ["Ti", 0.133, 0.7455, 0.8318], ["O", 0.1759, 0.2127, 0.5144], ["O", 0.4414, 0.8606, 0.0901], ["O", 0.6128, 0.9921, 0.5742], ["Ti", 0.8082, 0.9354, 0.22], ["O", 0.2194, 0.6246, 0.9186], ["Ti", 0.1885, 0.0704, 0.5887], ["Ta", 0.7338, 0.1167, 0.9839], ["O", 0.4649, 0.2288, 0.7903], ["Ta", 0.4189, 0.7881, 0.7076], ["O", 0.6652, 0.7402, 0.9298], ["O", 0.8489, 0.6508, 0.9906], ["O", 0.6904, 0.571, 0.48], ["O", 0.0315, 0.0251, 0.1731], ["Ta", 0.4112, 0.4549, 0.1667], ["O", 0.2198, 0.9284, 0.256], ["O", 0.9181, 0.3126, 0.7028], ["O", 0.7042, 0.3354, 0.4775], ["Ti", 0.4424, 0.1332, 0.1274], ["O", 0.4915, 0.2065, 0.5229]]}, "structure_after_r2scan": {"lattice_angstrom": [[10.901, 0.084, 0.353], [0.084, 10.945, -0.167], [0.353, -0.167, 11.168]], "sites_fractional": [["O", 0.2407, 0.6459, 0.4663], ["O", 0.6429, 0.4883, 0.8446], ["Ta", 0.2549, 0.5169, 0.5928], ["Ta", 0.2639, 0.8145, 0.4125], ["O", 0.5465, 0.0629, 0.9997], ["O", 0.3408, 0.6325, 0.6821], ["O", 0.9023, 0.8978, 0.0899], ["O", 0.8512, 0.3316, 0.2787], ["Ti", 0.601, 0.3106, 0.7928], ["Ta", 0.5256, 0.09, 0.662], ["O", 0.0273, 0.4958, 0.9897], ["Ti", 0.7435, 0.4519, 0.3648], ["O", 0.3779, 0.8241, 0.5444], ["Ta", 0.926, 0.5501, 0.132], ["O", 0.1473, 0.4401, 0.4687], ["O", 0.116, 0.2916, 0.9001], ["Ti", 0.8375, 0.2275, 0.5818], ["O", 0.5676, 0.4161, 0.6605], ["O", 0.852, 0.0571, 0.5774], ["O", 0.5893, 0.3996, 0.347], ["Ti", 0.5467, 0.3506, 0.5023], ["O", 0.2374, 0.8503, 0.7634], ["O", 0.5454, 0.5469, 0.0969], ["Ti", 0.9325, 0.1975, 0.3104], ["Ti", 0.5326, 0.8887, 0.2332], ["O", 0.566, 0.709, 0.6802], ["Ta", 0.0061, 0.2069, 0.8162], ["O", 0.796, 0.5672, 0.2596], ["O", 0.3593, 0.0496, 0.6423], ["O", 0.509, 0.9414, 0.7802], ["O", 0.0489, 0.4962, 0.2405], ["O", 0.9615, 0.8073, 0.8578], ["Ta", 0.7807, 0.9438, 0.4764], ["Ti", 0.6552, 0.5693, 0.6615], ["Ti", 0.096, 0.572, 0.3726], ["O", 0.4657, 0.3054, 0.1098], ["O", 0.1078, 0.2475, 0.2793], ["Ti", 0.1904, 0.0956, 0.213], ["O", 0.1205, 0.7441, 0.3273], ["O", 0.3137, 0.6347, 0.1247], ["Ti", 0.2296, 0.3039, 0.3716], ["Ti", 0.9216, 0.6712, 0.6021], ["Ta", 0.0493, 0.8583, 0.2075], ["Ti", 0.1672, 0.4596, 0.9043], ["O", 0.1694, 0.8528, 0.0649], ["O", 0.306, 0.4324, 0.2738], ["O", 0.0763, 0.6664, 0.6654], ["O", 0.1866, 0.449, 0.7345], ["O", 0.9523, 0.5867, 0.4612], ["O", 0.002, 0.7019, 0.1494], ["O", 0.3806, 0.4168, 0.5236], ["O", 0.3243, 0.1831, 0.2797], ["O", 0.6818, 0.1886, 0.6969], ["O", 0.9608, 0.2278, 0.4648], ["Ti", 0.8298, 0.8209, 0.9627], ["Ta", 0.6835, 0.56, 0.9896], ["O", 0.9034, 0.8775, 0.3198], ["O", 0.7928, 0.4507, 0.0488], ["Ti", 0.2984, 0.7526, 0.0214], ["O", 0.5064, 0.0457, 0.2386], ["O", 0.8491, 0.8113, 0.5555], ["O", 0.8071, 0.0785, 0.3534], ["O", 0.8956, 0.1269, 0.9177], ["O", 0.3011, 0.4322, 0.9913], ["O", 0.1721, 0.9365, 0.5094], ["O", 0.6679, 0.8813, 0.111], ["O", 0.7591, 0.1136, 0.1375], ["O", 0.2868, 0.0988, 0.0749], ["O", 0.6753, 0.266, 0.9324], ["O", 0.0938, 0.0917, 0.7219], ["O", 0.7286, 0.9516, 0.8961], ["O", 0.4083, 0.8051, 0.314], ["O", 0.8156, 0.5978, 0.7023], ["O", 0.42, 0.7658, 0.8873], ["O", 0.6709, 0.8926, 0.3345], ["Ta", 0.5511, 0.8795, 0.942], ["Ti", 0.1178, 0.7486, 0.8047], ["O", 0.2183, 0.2044, 0.5032], ["O", 0.4402, 0.8555, 0.0827], ["O", 0.6266, 0.9743, 0.5642], ["Ti", 0.7865, 0.9607, 0.2158], ["O", 0.1964, 0.6499, 0.9068], ["Ti", 0.2077, 0.0728, 0.5931], ["Ta", 0.7249, 0.1139, 0.9797], ["O", 0.471, 0.2162, 0.7902], ["Ta", 0.4092, 0.7932, 0.7017], ["O", 0.6587, 0.7373, 0.9238], ["O", 0.8267, 0.6644, 0.0256], ["O", 0.6879, 0.5552, 0.5029], ["O", 0.0219, 0.0545, 0.2032], ["Ta", 0.3872, 0.4673, 0.128], ["O", 0.203, 0.942, 0.2811], ["O", 0.9141, 0.297, 0.7136], ["O", 0.7339, 0.325, 0.5031], ["Ti", 0.4338, 0.1466, 0.1282], ["O", 0.514, 0.1936, 0.5256]]}, "run_times": ["r²SCAN and HSE06 on the channel's crystal in our DFT code (4 atoms): 11 s on 16 vCPUs (Intel Xeon).", "melt, quench and vibrations of the glass with PET-MAD, 6 runs (96 atoms): 2,387 to 5,076 s each on 4 vCPUs (AMD EPYC).", "r²SCAN relaxation of the glass in our DFT code, 6 runs (96 atoms): 138 to 1,057 s each on 16 vCPUs (AMD EPYC, Intel Xeon).", "levels of the glass in our DFT code, once with HSE06 and twice with dielectric-dependent PBE0, 6 runs (96 atoms): 223 to 655 s each on 16 vCPUs (AMD EPYC, Intel Xeon).", "melt and quench of the insulator on the channel with PET-MAD, 10 runs (289 atoms): 790 to 1,932 s each on 16 vCPUs (AMD EPYC, Intel Xeon).", "r²SCAN relaxation of the stack in our DFT code, 10 runs (379 atoms): 419 to 1,369 s each on 16 vCPUs (AMD EPYC, Intel Xeon)."]}